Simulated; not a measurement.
{"formula": "CdZnTe2", "space_group": "P-4m2", "property": "point defect", "of": {"defect": "interstitial Cd"}, "method": {"name": "HSE06 supercell at one k-point, with the atoms held where r²SCAN+rVV10 left them after a search in PBEsol, and corrected for its size", "program": "VASP 6.6.1, with our DFT code for the band gap and the permittivities, and pydefect 0.10.1 for the correction", "known_error": "This sort of defect wasn't checked systematically, but donors' levels deeper than 0.1 eV were 0.3 eV from measured ones on average, and anion vacancies' 0.5 eV."}, "notes": ["Charges from +2 to 0 were calculated, in a supercell of 48 atoms whose images lie 11.8 Å apart. There, at one mean-value k-point, away from Γ, VASP relaxed six defect structures with PBEsol, and then, with r²SCAN+rVV10, the best at each charge that the defect held. A relaxation stops, often at its first step in the second functional, once it is predicted to gain under 4 meV more in the first or 8 meV in the second, and that gain is counted. One that runs out of steps may have up to 50 meV left. The size correction (after Kumagai and Oba) uses a static permittivity of 10.4 to 10.6 by axis.", "Each charge's spin was chosen in PBEsol, at a k-point that splits degenerate levels, so a higher one may be the true one. Only its likeliest places were calculated, so a lower one may have been missed. Only the nearest neighbours are listed, so longer bonds may be left out.", "The remaining notes are on the crystal's structure and ground state.", "The gap in r²SCAN+rVV10 is typically 20 to 30% too narrow, by our tests.", "With spin–orbit coupling a gap in r²SCAN+rVV10 is usually too narrow, so it needn't be nearer the real one than the gap without."], "caution": "Some of these results are doubtful; see the notes after them.", "values": {"host_band_gap_eV": 1.82, "stable_charges": [2, 1, 0], "further_charges_may_be_stable": true, "transition_levels": [{"charges": "+2/+1", "above_valence_band_eV": 1.24, "below_conduction_band_eV": 0.58}, {"charges": "+1/0", "above_valence_band_eV": 1.46, "below_conduction_band_eV": 0.35}]}, "structure": {"cell": {"a": 4.436, "c": 6.346}, "sites": [["Cd", "1a", 0, 0, 0], ["Zn", "1c", 0.5, 0.5, 0.5], ["Te", "2g", 0, 0.5, 0.2705]], "relaxed_in": "r²SCAN+rVV10", "starting_structure": "an ordered model of a disordered alloy, made by putting other elements into a structure from the Materials Project or the Crystallography Open Database and relaxing it with the learned potential PET-OMat"}, "ground_state": {"method": "r²SCAN+rVV10", "program": "our DFT code", "energy_above_hull_meV_per_atom": 12, "magnetic_order": "none"}, "notes_on_the_results": {"notes": ["VASP then ran HSE06 on three of the defect's structures and on the perfect cell, with the atoms held. Those are the states that were stable in r²SCAN or might become so, and the hybrid hasn't tested any other charge. The valence-band top is the perfect cell's highest level, moved by r²SCAN's step from its k-point to the true top, and the gap of 1.8 eV is HSE06's by our DFT code. These values leave out spin–orbit coupling, which narrows the ground state's gap by 0.27 eV.", "As the Fermi level rises through the gap, the defect's charge goes from +2 to +1, then 0. (+2/+1) lies 1.24 eV above the valence-band top and 0.58 eV below the conduction-band bottom. (+1/0) lies 1.46 eV above the valence-band top and 0.35 eV below the conduction-band bottom. No negative state was found to be stable in the gap.", "Counting from the valence-band top, the study from r²SCAN+rVV10's energies, in the same gap, has (+2/+1) at 1.11 eV; (+1/0) at 1.34 eV.", "At a charge of +2, it has 4 Te at 2.86 Å, 4 Cd at 3.25 Å and 2 Zn at 3.28 Å. At a charge of +1, with one unpaired electron and 35% of the atoms' spin on one Cd, it has 4 Te at 2.95 Å, 4 Cd at 3.18 Å and 2 Zn at 3.21 Å. At a charge of 0, it has 4 Te at 3.05 Å, 4 Cd at 3.08 to 3.11 Å and 2 Zn at 3.10 to 3.15 Å.", "No run was made at a negative charge, since the search stops where PBEsol shows no level of the defect's own for more electrons, so such a state isn't ruled out.", "The charge +1 is stable by only 0.11 eV, which is within this method's error, so it may not be stable at all.", "The remaining notes are on the crystal's structure and ground state.", "Another structure of this formula, one from the Materials Project in space group I-42d, lies 8 meV per atom below the crystal."]}, "run_times": {"this_property": ["Our DFT code, r²SCAN single point, 2 runs (4 atoms): 5 s (72 k-points) and 7 s (294 k-points) on 4 vCPUs (AMD EPYC).", "Our DFT code, r²SCAN single point with band energies, 3 runs (4 atoms): from 4 s (72 k-points, bands at 13 k-points) to 10 s (72 k-points, bands at 66 k-points) on 4 vCPUs (AMD EPYC), summing to 18 s.", "Our DFT code, HSE06 single point with band energies (4 atoms, 108 k-points, bands at 2 k-points): 22 s on 16 vCPUs (Intel Xeon).", "Our DFT code, r²SCAN DFPT Γ-point phonons, permittivity and Born charges with their ground state (4 atoms, 245 k-points, 700-point k-mesh for the density and further k-points of its own for the field's response): 1.8 min on 4 vCPUs (Intel Xeon Platinum 8375C).", "pydefect, finite-size charge corrections, 8 runs: 1 to 2 s each on 4 vCPUs, summing to 14 s.", "Its runs, timed or not, include those on the perfect crystal, and the semilocal search for the defect's structures."]}}